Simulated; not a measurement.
{"material": "amorphous Nb₀.₈Tb₀.₂O₂.₃ on GaN", "family": "amorphous insulators on GaN and silicon carbide", "design": {"channel": "GaN", "host": "Nb", "guest": "Tb", "share": 0.2, "nitrogen": 0}, "what": "one cell of amorphous Nb₀.₈Tb₀.₂O₂.₃", "formula": "Nb24Tb6O69", "method": "Quenched from the melt with the learned potential PET-MAD, which also gave the vibrations, and relaxed with its cell in r²SCAN (our DFT code). The gap with vibrations is from one snapshot, so its difference from the gap at rest is noisy. A gap is at Γ. It passes over one filled level for every 20 anions, and up to as many empty ones that are spread over fewer than ten atoms. Our DFT code is version 0.2.0, and VASP is version 6.6.1, in our patched build r10. PET-MAD gives forces in two ways, as the gradient of its energy and by a quicker direct prediction, which needn't agree with it. This cell was quenched with the gradient, and the glasses in the method's own check against measurements with the direct forces. The optical permittivity is from r²SCAN in VASP.", "check_against_measurements": {"summary": "Barriers for holes were compared with 18 photoemission values from three groups, mostly of simple oxides on GaN. A change of insulator within one group's values was 0.63 eV off, against 1.03 eV for predicting no change, but among the metal oxides alone it was hardly better than predicting no change. Barriers for electrons failed the same check (1.6 eV off, no better than no change), and oxynitrides, the interface's own dipole and the other properties are unchecked.", "properties": {"barrier for holes": {"bar": "missed, with an error in a change of 0.63 eV, where 0.5 was allowed and predicting no change gives 1.03", "least_change_taken_as_resolved": "0.65 eV"}}, "failed": {"barrier for electrons": "an error in a change of 1.63 eV, against a bar of 0.50 and 1.60 for predicting no change"}}, "known_limit": "Against 12 measured cases on GaN and SiC, ten of this method's conduction edges were within about 0.8 eV, as often high as low. MgO's was about 3 eV too low, and that of an oxide of Al and Ti 1.5 eV too high. So a change in the barrier for electrons between insulators was no better than predicting none. Where our DFT code holds a lanthanide's 4f shell in the core, it uses pslibrary's PAW files with an added f projector. That projector was set by agreement with VASP, so a repeat in VASP isn't wholly independent.", "caveats": ["The learned potential treated Tb as Y. DFT has Tb with its 4f shell in the core, so the edges leave out any 4f levels.", "By our own rule, a cell is partly crystallised if its cations' strongest Bragg peak is over half a perfect crystal's. Glassy ones have 0.15 to 0.4 of it, and some lie between.", "The hybrid's gaps of these glasses can miss those of real films by about 2 eV either way. Silica's is 9.9 eV against a measured 8.9 (Afanas'ev and Stesmans, 2000), and MgO's barriers on GaN are 2.3 eV for holes and 0.1 for electrons, against a measured 1.2 and 2.8 (Supardan and colleagues, 2019)."], "quench_ps": 13.8, "partly_crystallised": false, "density_g_cm3": 4.602, "optical_permittivity_zz": 3.929, "gap_ev": {"r2scan": 3.639, "hse06": 4.707, "dielectric_dependent_pbe0": 5.516, "dielectric_dependent_pbe0_with_vibrations": 5.18}, "cations": {"Nb": {"anions_around": 5.375, "median_bond_angstrom": 1.943}, "Tb": {"anions_around": 7.0, "median_bond_angstrom": 2.352}}, "largest_force_left_ev_angstrom": 0.049, "structure_from_learned_potential": {"lattice_angstrom": [[11.701, 0.0, 0.0], [0.0, 11.701, 0.0], [0.0, 0.0, 11.701]], "sites_fractional": [["O", 0.3676, 0.8932, 0.4407], ["O", 0.1008, 0.9231, 0.167], ["O", 0.534, 0.7359, 0.5454], ["Nb", 0.7492, 0.9641, 0.8824], ["Nb", 0.3358, 0.5677, 0.0579], ["O", 0.5925, 0.0792, 0.893], ["Tb", 0.7958, 0.9822, 0.4158], ["Nb", 0.032, 0.7864, 0.3687], ["O", 0.7329, 0.8682, 0.5533], ["O", 0.9333, 0.7255, 0.477], ["Tb", 0.0663, 0.5054, 0.9459], ["O", 0.6916, 0.4482, 0.1289], ["O", 0.0366, 0.3194, 0.9534], ["Nb", 0.1275, 0.3508, 0.2445], ["O", 0.701, 0.2796, 0.3111], ["O", 0.1247, 0.8971, 0.4463], ["O", 0.9435, 0.9097, 0.3153], ["O", 0.6671, 0.5238, 0.8874], ["O", 0.0003, 0.2766, 0.292], ["O", 0.0885, 0.4441, 0.7563], ["Nb", 0.4213, 0.0501, 0.5186], ["Nb", 0.4256, 0.612, 0.6371], ["O", 0.7443, 0.0535, 0.7441], ["O", 0.8524, 0.4383, 0.7938], ["O", 0.9276, 0.0067, 0.5866], ["O", 0.1124, 0.8277, 0.6765], ["O", 0.5395, 0.3203, 0.7878], ["O", 0.83, 0.0515, 0.988], ["Nb", 0.5369, 0.8876, 0.3126], ["O", 0.9027, 0.6926, 0.2569], ["Tb", 0.5899, 0.7168, 0.9311], ["O", 0.4427, 0.2903, 0.2608], ["Nb", 0.3853, 0.257, 0.1136], ["O", 0.8923, 0.5381, 0.0227], ["Nb", 0.8734, 0.6976, 0.1072], ["Nb", 0.5961, 0.3465, 0.2224], ["Tb", 0.1491, 0.6137, 0.6659], ["O", 0.4906, 0.9503, 0.1726], ["O", 0.5027, 0.728, 0.3118], ["Nb", 0.8651, 0.1306, 0.6444], ["O", 0.547, 0.4857, 0.3034], ["O", 0.837, 0.0757, 0.241], ["Tb", 0.857, 0.3031, 0.4116], ["Nb", 0.9553, 0.4117, 0.6784], ["Nb", 0.8498, 0.5774, 0.4784], ["Nb", 0.2472, 0.8609, 0.5458], ["O", 0.7263, 0.2606, 0.6942], ["O", 0.888, 0.8581, 0.0825], ["O", 0.8002, 0.2933, 0.9742], ["O", 0.9897, 0.5419, 0.5863], ["O", 0.033, 0.6652, 0.8175], ["O", 0.3717, 0.5967, 0.4502], ["O", 0.8974, 0.487, 0.3657], ["O", 0.4377, 0.8725, 0.9382], ["O", 0.5419, 0.5141, 0.5585], ["O", 0.3134, 0.5589, 0.2232], ["Nb", 0.5477, 0.6027, 0.4064], ["Nb", 0.2376, 0.5918, 0.3603], ["O", 0.1626, 0.684, 0.4803], ["O", 0.136, 0.8671, 0.9313], ["Tb", 0.6702, 0.4535, 0.7043], ["O", 0.8026, 0.434, 0.5574], ["O", 0.7056, 0.628, 0.4147], ["O", 0.7877, 0.1505, 0.4995], ["O", 0.1041, 0.4522, 0.132], ["O", 0.0412, 0.6866, 0.0515], ["O", 0.5558, 0.0079, 0.4243], ["O", 0.1412, 0.7089, 0.2687], ["O", 0.6661, 0.8296, 0.7909], ["O", 0.3525, 0.3967, 0.0463], ["O", 0.8895, 0.8816, 0.833], ["O", 0.3545, 0.1568, 0.4463], ["O", 0.6513, 0.9012, 0.9989], ["O", 0.3132, 0.7382, 0.638], ["O", 0.1712, 0.4478, 0.3759], ["O", 0.2945, 0.7405, 0.0939], ["O", 0.5263, 0.6431, 0.756], ["Nb", 0.6007, 0.1837, 0.7572], ["Nb", 0.4998, 0.9885, 0.0093], ["O", 0.7242, 0.6825, 0.062], ["O", 0.5541, 0.2696, 0.0851], ["O", 0.2941, 0.9912, 0.6206], ["O", 0.5103, 0.1176, 0.6427], ["Nb", 0.6645, 0.7637, 0.6403], ["O", 0.3912, 0.1134, 0.0307], ["Nb", 0.9361, 0.9996, 0.1525], ["Nb", 0.0374, 0.8209, 0.8139], ["O", 0.6868, 0.8761, 0.2965], ["Nb", 0.762, 0.4517, 0.9886], ["O", 0.9457, 0.1582, 0.7996], ["O", 0.4784, 0.6063, 0.0244], ["O", 0.9584, 0.2696, 0.5941], ["O", 0.2373, 0.5776, 0.9366], ["Nb", 0.1513, 0.7984, 0.0843], ["O", 0.7545, 0.6339, 0.6421], ["O", 0.0141, 0.1173, 0.0717], ["O", 0.2327, 0.2451, 0.1855], ["Nb", 0.9371, 0.2033, 0.9515], ["O", 0.3102, 0.5176, 0.6763]]}, "structure_after_r2scan": {"lattice_angstrom": [[11.984, 0.41, -0.644], [0.41, 11.124, -0.129], [-0.644, -0.129, 11.653]], "sites_fractional": [["O", 0.3261, 0.913, 0.4565], ["O", 0.0912, 0.9457, 0.1558], ["O", 0.5316, 0.7472, 0.5348], ["Nb", 0.7538, 0.9585, 0.9055], ["Nb", 0.3334, 0.5816, 0.0479], ["O", 0.5822, 0.0933, 0.8739], ["Tb", 0.824, 0.9319, 0.4234], ["Nb", 0.0415, 0.7634, 0.3725], ["O", 0.724, 0.8835, 0.5595], ["O", 0.9192, 0.7335, 0.4637], ["Tb", 0.0373, 0.5231, 0.9189], ["O", 0.659, 0.4151, 0.1206], ["O", 0.0519, 0.3353, 0.9774], ["Nb", 0.1847, 0.3009, 0.3199], ["O", 0.6904, 0.2617, 0.3338], ["O", 0.1075, 0.8873, 0.4726], ["O", 0.9606, 0.8999, 0.3016], ["O", 0.6745, 0.5239, 0.8779], ["O", 0.0537, 0.262, 0.3651], ["O", 0.1073, 0.4414, 0.7508], ["Nb", 0.3819, 0.0664, 0.5006], ["Nb", 0.4325, 0.6056, 0.6121], ["O", 0.7519, 0.0548, 0.7668], ["O", 0.8859, 0.4465, 0.7841], ["O", 0.9424, 0.9607, 0.6823], ["O", 0.1355, 0.8226, 0.692], ["O", 0.5613, 0.3303, 0.7601], ["O", 0.8381, 0.0677, 0.0059], ["Nb", 0.5358, 0.9109, 0.2812], ["O", 0.9232, 0.6714, 0.2549], ["Tb", 0.5787, 0.7234, 0.9138], ["O", 0.4321, 0.3013, 0.2584], ["Nb", 0.366, 0.2501, 0.1077], ["O", 0.8956, 0.528, 0.0381], ["Nb", 0.8748, 0.6975, 0.1078], ["Nb", 0.5856, 0.3227, 0.2266], ["Tb", 0.1582, 0.6084, 0.6578], ["O", 0.4813, 0.9639, 0.1362], ["O", 0.5014, 0.7511, 0.2939], ["Nb", 0.8718, 0.1181, 0.6753], ["O", 0.5491, 0.4872, 0.2918], ["O", 0.8597, 0.1022, 0.2739], ["Tb", 0.8725, 0.2647, 0.4086], ["Nb", 0.973, 0.4039, 0.6683], ["Nb", 0.8451, 0.5682, 0.4672], ["Nb", 0.2366, 0.8867, 0.5815], ["O", 0.7368, 0.2451, 0.6741], ["O", 0.8614, 0.8667, 0.0984], ["O", 0.8114, 0.3185, 0.9755], ["O", 0.9989, 0.5299, 0.5654], ["O", 0.0151, 0.6731, 0.7797], ["O", 0.3799, 0.6126, 0.4335], ["O", 0.8693, 0.4659, 0.3516], ["O", 0.4407, 0.8866, 0.8979], ["O", 0.5561, 0.5099, 0.5399], ["O", 0.3264, 0.5674, 0.2118], ["Nb", 0.5414, 0.6126, 0.3926], ["Nb", 0.2389, 0.5605, 0.3369], ["O", 0.1501, 0.6423, 0.4581], ["O", 0.1038, 0.8741, 0.929], ["Tb", 0.6908, 0.4554, 0.6921], ["O", 0.8181, 0.422, 0.5514], ["O", 0.6995, 0.639, 0.4107], ["O", 0.834, 0.1042, 0.5127], ["O", 0.1409, 0.4536, 0.2457], ["O", 0.0223, 0.6934, 0.0406], ["O", 0.4916, 0.0254, 0.3904], ["O", 0.1409, 0.7183, 0.2531], ["O", 0.6574, 0.8388, 0.7868], ["O", 0.348, 0.3981, 0.0406], ["O", 0.872, 0.8531, 0.8669], ["O", 0.2888, 0.1772, 0.4247], ["O", 0.6469, 0.9073, 0.9989], ["O", 0.3226, 0.7449, 0.6277], ["O", 0.265, 0.4143, 0.422], ["O", 0.2854, 0.7615, 0.0884], ["O", 0.542, 0.6419, 0.7334], ["Nb", 0.6061, 0.1783, 0.733], ["Nb", 0.4896, 0.0138, 0.9762], ["O", 0.721, 0.6573, 0.0654], ["O", 0.5358, 0.2083, 0.1065], ["O", 0.2916, 0.0324, 0.6335], ["O", 0.5039, 0.1208, 0.6141], ["Nb", 0.6626, 0.7705, 0.636], ["O", 0.3624, 0.1244, 0.9872], ["Nb", 0.9303, 0.0185, 0.1643], ["Nb", 0.0166, 0.8374, 0.7933], ["O", 0.6859, 0.9087, 0.2914], ["Nb", 0.745, 0.4754, 0.0148], ["O", 0.9549, 0.1599, 0.8249], ["O", 0.4613, 0.6177, 0.9941], ["O", 0.9704, 0.2413, 0.6144], ["O", 0.2109, 0.5876, 0.94], ["Nb", 0.1367, 0.8045, 0.0864], ["O", 0.7623, 0.6348, 0.6373], ["O", 0.0021, 0.1565, 0.1181], ["O", 0.2371, 0.2212, 0.1839], ["Nb", 0.9489, 0.2265, 0.9742], ["O", 0.3301, 0.5144, 0.6621]]}, "run_times": ["r²SCAN and HSE06 on the channel's crystal in our DFT code (4 atoms): 11 s on 16 vCPUs (Intel Xeon).", "melt and quench of the insulator on the channel with PET-MAD, 10 runs (276 atoms): 1,128 to 3,268 s each on 16 vCPUs (AMD EPYC, Intel Xeon).", "r²SCAN relaxation of the stack in our DFT code, 10 runs (366 atoms): 390 to 1,088 s each on 16 vCPUs (AMD EPYC, Intel Xeon).", "melt, quench and vibrations of the glass with PET-MAD, on its energy's gradient, 6 runs (99 atoms): 2,716 to 3,591 s each on 4 vCPUs (AMD EPYC).", "r²SCAN relaxation of the glass in our DFT code, 6 runs (99 atoms): 155 to 1,109 s each on 16 vCPUs (AMD EPYC, Intel Xeon).", "levels of the glass in our DFT code, once with HSE06 and twice with dielectric-dependent PBE0, 6 runs (99 atoms): 254 to 998 s each on 16 vCPUs (AMD EPYC, Intel Xeon)."]}